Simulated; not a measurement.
{"formula": "Y2AuZn3Al4", "space_group": "P-4m2", "property": "Bader charges", "method": {"name": "r²SCAN, with Bader's analysis of the density", "program": "our DFT code", "known_error": "In our tests on over 100 crystals, our DFT code's and VASP's mean charges of an element differed by 0.01 e in the median, and by about 0.3 e at most, in perchlorates, where our DFT code's match a calculation with all the electrons."}, "notes": ["Sites are numbered by element in the order of the structure's list, and are given only where an element's atoms differ by 0.05 e or more.", "A Bader charge is not an oxidation state: in a salt it's usually smaller, and in an alloy it also counts how the atoms share the space.", "Our own script averages the atoms' charges, and gives any maximum of the density on a bond between two like atoms of a non-metal or metalloid to those atoms.", "Electrons between the atoms, as in an electride, count as an atom's unless the density has a maximum there.", "The values leave out spin–orbit coupling."], "structure": {"cell": {"a": 4.152, "c": 10.75}, "sites": [["Y", "2g", 0, 0.5, 0.2511], ["Au", "1a", 0, 0, 0], ["Zn", "1b", 0.5, 0.5, 0], ["Zn", "2g", 0, 0.5, 0.6396], ["Al", "1c", 0.5, 0.5, 0.5], ["Al", "1d", 0, 0, 0.5], ["Al", "2g", 0, 0.5, 0.8647]], "relaxed_in": "r²SCAN", "starting_structure": "a calculated one from the Alexandria database"}, "values": {"mean_charges_e": {"Y": 1.65, "Au": -2.35, "Zn": -1.62, "Al": 0.98}, "charges_of_unlike_sites_e": {"Zn1": -0.72, "Zn2": -2.07, "Al1": 0.79, "Al2": 0.81, "Al3": 1.16}, "mean_basin_volumes_Å3": {"Y": 16.8, "Au": 30.0, "Zn": 23.9, "Al": 12.5}}, "ground_state": {"method": "r²SCAN", "program": "our DFT code", "energy_above_hull_meV_per_atom": 38, "magnetic_order": "none"}, "run_times": {"this_property": ["Our DFT code, r²SCAN single point with Bader charges (10 atoms, 486 k-points): 35 s on 4 vCPUs (AMD EPYC)."]}}